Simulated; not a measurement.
{"formula": "BaSrZrO4", "space_group": "I4mm", "property": "effective masses", "method": {"name": "r²SCAN without spin–orbit coupling or phonons, as the bare bands' conductivity masses, averaged over each edge's carriers at 300 K", "program": "The DFT code and BoltzTraP2 26.3.1", "known_error": "In our tests against HSE06 with spin–orbit coupling, r²SCAN's mean masses were 8% off for the electrons of 12 semiconductors and 13% off for the holes of nine, which were mostly too light."}, "notes": ["A carrier's mass is the harmonic mean over directions.", "The distance to the next band is the least at one k-point, among the states within 0.1 eV of the edge.", "Values are capped at 50 mₑ. A heavier mass is only rough, and the interpolation's noise can make it far too light.", "Coordinates of k are in the reciprocal axes of the conventional cell.", "The remaining notes are on the crystal's structure and ground state.", "The gap in r²SCAN is typically 20 to 30% too narrow, by our tests."], "structure": {"cell": {"a": 4.159, "c": 13.121}, "sites": [["Ba", "2a", 0, 0, 0], ["Sr", "2a", 0, 0, 0.2942], ["Zr", "2a", 0, 0, 0.6505], ["O", "2a", 0, 0, 0.4868], ["O", "2a", 0, 0, 0.8095], ["O", "4b", 0, 0.5, 0.1544]], "relaxed_in": "r²SCAN", "starting_structure": "a calculated one from the Alexandria database"}, "values": {"electron_mass_mₑ": 0.57, "electron_masses_by_direction_mₑ": {"in the ab plane": 0.38, "along c": "over 50"}, "electron_density_of_states_mass_mₑ": 1.4, "effective_density_of_conduction_states_at_300_K_per_cm3": 4.1e+19, "conduction_bottom_at": "Γ", "distance_to_the_next_conduction_band_eV": 0.6, "hole_mass_mₑ": 2.7, "hole_masses_by_direction_mₑ": {"in the ab plane": 5.0, "along c": 1.4}, "hole_density_of_states_mass_mₑ": 6.9, "effective_density_of_valence_states_at_300_K_per_cm3": 4.5e+20, "valence_top_at": "zone-boundary point k = (0.5, 0.5, 0)", "distance_to_the_next_valence_band_eV": 0.1}, "ground_state": {"method": "r²SCAN", "program": "dft", "energy_above_hull_meV_per_atom": 48, "magnetic_order": "none"}, "notes_on_the_results": {"notes": ["Electrons, whose edge lies at Γ: 0.38 mₑ in the ab plane and 64 along c, with a harmonic mean of 0.57. Their density-of-states mass, with all bands and valleys, is 1.38 mₑ. At the edge's own wavevector, the next band lies 0.77 eV higher. Among the states within 0.1 eV of the edge, that vertical distance falls to about 0.60 eV."]}, "run_times": {"this_property": ["r²SCAN single point with band energies, 4 runs (7 atoms, 100 k-points): from 12 s (bands at 60 k-points) to 25 s (bands at 285 k-points) on 4 vCPUs (AMD EPYC), summing to 75 s.", "r²SCAN single point with band energies, 2 runs (7 atoms, 100 k-points, bands at 320 k-points): 8 to 15 s each on 16 vCPUs (AMD EPYC).", "BoltzTraP2, band interpolation and Boltzmann transport (7 atoms, 5 bands, 676 irreducible k-points): 31 s on 4 vCPUs (AMD EPYC).", "Together these used 13 vCPU-minutes."]}}